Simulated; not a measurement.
{"formula": "CaIrZn3", "space_group": "Cmcm", "property": "Bader charges", "method": {"name": "r²SCAN, with Bader's analysis of the density", "program": "our DFT code", "known_error": "In our tests on over 100 crystals, our DFT code's and VASP's mean charges of an element differed by 0.01 e in the median, and by about 0.3 e at most, in perchlorates, where our DFT code's match a calculation with all the electrons."}, "notes": ["A Bader charge is not an oxidation state: in a salt it's usually smaller, and in an alloy it also counts how the atoms share the space.", "Our own script averages the atoms' charges, and gives any maximum of the density on a bond between two like atoms of a non-metal or metalloid to those atoms.", "Electrons between the atoms, as in an electride, count as an atom's unless the density has a maximum there.", "The values leave out spin–orbit coupling."], "caution": "The crystal's structure or ground state is in some doubt; see the notes after the results.", "structure": {"cell": {"a": 5.516, "b": 11.859, "c": 5.501}, "sites": [["Ca", "4c", 0, 0.401, 0.25], ["Ir", "4a", 0, 0, 0], ["Zn", "4c", 0, 0.8142, 0.25], ["Zn", "8g", 0.2398, 0.1427, 0.25]], "relaxed_in": "r²SCAN", "starting_structure": "a calculated one from the Alexandria database"}, "values": {"mean_charges_e": {"Ca": 1.38, "Ir": -1.13, "Zn": -0.08}, "mean_basin_volumes_Å3": {"Ca": 13.9, "Ir": 22.9, "Zn": 17.7}}, "ground_state": {"method": "r²SCAN", "program": "our DFT code", "energy_above_hull_meV_per_atom": 100, "magnetic_order": "none"}, "notes_on_the_results": {"notes": ["The remaining notes are on the crystal's structure and ground state.", "Another structure of this formula, one from OQMD in space group P4/nmm, lies 60 meV per atom below the crystal."]}, "run_times": {"this_property": ["Our DFT code, r²SCAN single point with Bader charges (10 atoms, 640 k-points): 8 s on 16 vCPUs (AMD EPYC)."]}}